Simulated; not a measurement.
{"formula": "KCdF3", "space_group": "Pnma", "property": "Raman spectrum", "method": {"name": "harmonic modes at Γ, from force constants, Born charges and Raman tensors by perturbation theory in r²SCAN, with Placzek's formula for a powder's areas at 532 nm and 300 K, off resonance", "program": "The DFT code, with our own scripts for the modes, their symmetries and their areas", "known_error": "In our tests on 40 insulators, half of 110 measured Raman lines were met within 1.4%, and nine in ten within 7%; the line of largest area was the one that is measured strongest in 8 of 10 crystals (whose spectra we took from memory), and no efficiency was set against a measured one."}, "notes": ["Strongest means of largest area. Widths aren't calculated, and a narrow line may stand taller.", "The remaining notes are on the crystal's structure and ground state.", "The gap of a halide in r²SCAN is typically 25 to 35% too narrow, by our tests."], "values": {"lines_allowed_by_symmetry": 24, "strongest_line_cm-1": 178, "strongest_line_percent_of_area": 23, "strongest_line_efficiency_1e-9_per_cm_per_sr": 3.8, "total_efficiency_1e-9_per_cm_per_sr": 17, "lines": [{"frequency_cm-1": 92, "symmetry": "B2g", "area_percent_of_strongest": 20, "kinetic_energy_and_motion": "F 99%"}, {"frequency_cm-1": 92, "symmetry": "Ag", "area_percent_of_strongest": 29, "kinetic_energy_and_motion": "K 83%, F 17%"}, {"frequency_cm-1": 136, "symmetry": "Ag", "area_percent_of_strongest": 50, "kinetic_energy_and_motion": "F 99%"}, {"frequency_cm-1": 143, "symmetry": "Ag", "area_percent_of_strongest": 18, "kinetic_energy_and_motion": "K 88%"}, {"frequency_cm-1": 178, "symmetry": "Ag", "area_percent_of_strongest": 100, "kinetic_energy_and_motion": "F 81%, K 19%"}, {"frequency_cm-1": 212, "symmetry": "Ag", "area_percent_of_strongest": 75, "kinetic_energy_and_motion": "F 99%"}, {"frequency_cm-1": 234, "symmetry": "B2g", "area_percent_of_strongest": 43, "kinetic_energy_and_motion": "F 98%"}, {"frequency_cm-1": 302, "symmetry": "B3g", "area_percent_of_strongest": 18, "kinetic_energy_and_motion": "F 100%; stretches Cd–F"}, {"frequency_cm-1": 478, "symmetry": "B3g", "area_percent_of_strongest": "<1", "kinetic_energy_and_motion": "F 100%; stretches Cd–F"}], "other_lines_cm-1": [65, 81, 99, 101, 118, 136, 148], "optical_modes_by_where_symmetry_allows_them": {"Raman": "7Ag + 5B1g + 7B2g + 5B3g", "infrared": "9B1u + 7B2u + 9B3u", "neither Raman nor infrared": "8Au"}, "mean_electronic_permittivity": 2.24}, "structure": {"cell": {"a": 6.178, "b": 8.636, "c": 6.064}, "sites": [["K", "4c", 0.0438, 0.25, 0.4895], ["Cd", "4a", 0, 0, 0], ["F", "4c", 0.4753, 0.25, 0.5794], ["F", "8d", 0.2081, 0.5418, 0.7064]], "relaxed_in": "r²SCAN", "starting_structure": "a measured one from the Crystallography Open Database"}, "ground_state": {"method": "r²SCAN", "program": "dft", "energy_above_hull_meV_per_atom": 0, "magnetic_order": "none"}, "notes_on_the_results": {"notes": ["Of the 24 lines, 9 are described in full, and 8 of the highest aren't listed at all. What is described has about 80% of the area, and takes in the 8 strongest.", "A separate calculation of its harmonic spectrum, by frozen waves, found no imaginary mode at its own wavevectors."]}, "run_times": {"this_property": ["r²SCAN DFPT Γ-point phonons, permittivity and Born charges with their ground state (20 atoms, 36 k-points): 6.3 min on 16 vCPUs (AMD EPYC).", "r²SCAN DFPT Raman tensors and χ⁽²⁾ with their ground state (20 atoms, 18 k-points, 32-point k-mesh for the field's response in a reduced basis): 4.3 min on 16 vCPUs (AMD EPYC).", "Together these used 2.8 vCPU-hours."]}}